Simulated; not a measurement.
{"formula": "Nb2(PO4)3", "space_group": "C2/c", "property": "electric field gradients and quadrupole couplings", "method": {"name": "r²SCAN", "program": "dft", "known_error": "In our tests on 74 crystals, none a known magnet or with a U, 83 quadrupole couplings lay typically 10% from the measured ones, but small ones can be far off, and in four salts with nearly degenerate d orbitals Fe's Mössbauer splittings were mostly 1.6 to 3 times too large."}, "notes": ["The gradients are for atoms at rest. Vzz is the tensor's principal value of largest size. A coupling is the size of eQVzz/h, for the isotope's tabulated quadrupole moment Q (Stone, IAEA, INDC(NDS)-0833, 2021). A site's number counts its element's sites in the structure's order.", "The gradients are those of the magnetic state, whose order, uneven filling of the orbitals or slight distortion can give a site a gradient or an asymmetry that the structure's symmetry forbids. Where it makes a site's atoms differ, the largest is given. An NQR line leaves out the hyperfine field of that order, which would split it.", "The remaining notes are on the crystal's structure and ground state.", "Without a U, r²SCAN can turn an insulating oxide or halide with moments into a metal.", "r²SCAN can give a metal moments that are too large, or that the real one lacks, and can choose the wrong order."], "caution": "Some of these results are doubtful; see the notes after them.", "structure": {"cell": {"a": 15.166, "b": 8.751, "c": 8.925, "beta": 123.86}, "sites": [["Nb", "8f", 0.1073, 0.2491, 0.0757], ["P", "4e", 0, 0.4673, 0.25], ["P", "8f", 0.1404, 0.1114, 0.7449], ["O", "8f", 0.0465, 0.1822, 0.5738], ["O", "8f", 0.0653, 0.4318, 0.9176], ["O", "8f", 0.0768, 0.3682, 0.2331], ["O", "8f", 0.133, 0.138, 0.9064], ["O", "8f", 0.1421, 0.0625, 0.2191], ["O", "8f", 0.2429, 0.1789, 0.7789]], "relaxed_in": "r²SCAN", "starting_structure": "a measured one from the Crystallography Open Database"}, "values": {"sites": {"Nb": {"Vzz_1e21_V_per_m2": 4.15, "asymmetry": 0.03, "Vzz_axis": "at 15° to its shortest bond (to O)", "isotope": "93Nb", "quadrupole_coupling_size_MHz": 32.1, "highest_NQR_line_MHz": 5.35}, "P1": {"Vzz_1e21_V_per_m2": 1.09, "asymmetry": 0.2}, "P2": {"Vzz_1e21_V_per_m2": -1.09, "asymmetry": 0.87}, "O1": {"Vzz_1e21_V_per_m2": 9.72, "asymmetry": 0.01, "isotope": "17O", "quadrupole_coupling_size_MHz": 6.01, "highest_NQR_line_MHz": 1.8}, "O2": {"Vzz_1e21_V_per_m2": 9.65, "asymmetry": 0.03, "isotope": "17O", "quadrupole_coupling_size_MHz": 5.97, "highest_NQR_line_MHz": 1.79}, "O3": {"Vzz_1e21_V_per_m2": 9.55, "asymmetry": 0.1, "isotope": "17O", "quadrupole_coupling_size_MHz": 5.91, "highest_NQR_line_MHz": 1.77}, "O4": {"Vzz_1e21_V_per_m2": 9.67, "asymmetry": 0.02, "isotope": "17O", "quadrupole_coupling_size_MHz": 5.98, "highest_NQR_line_MHz": 1.79}, "O5": {"Vzz_1e21_V_per_m2": 9.31, "asymmetry": 0.06, "isotope": "17O", "quadrupole_coupling_size_MHz": 5.76, "highest_NQR_line_MHz": 1.73}, "O6": {"Vzz_1e21_V_per_m2": 9.62, "asymmetry": 0.07, "isotope": "17O", "quadrupole_coupling_size_MHz": 5.96, "highest_NQR_line_MHz": 1.79}}}, "ground_state": {"method": "r²SCAN", "program": "dft", "energy_above_hull_meV_per_atom": 0, "magnetic_order": "ferromagnetic", "kind_of_order_is_decided_in_this_method": false}, "notes_on_the_results": {"notes": ["Among the atoms of Nb, Vzz lies along 2 different directions.", "By Löwdin's projections, Nb's d orbitals hold 2.96 electrons, and dxy + dx²−y² − (dxz + dyz)/2 − dz² is +0.28, with z along the axis of Vzz. These counts move charge from anions to cations, so they compare only between sites with like neighbours, and to about 0.03 electron. A positive imbalance makes Vzz more positive, but uneven p orbitals, which aren't counted, often outweigh it.", "At P1, P2, O1, O2, O3, O4, O5 and O6, a coarser mesh of k-points may change the gradient by up to a quarter, or by 0.04 × 10²¹ V/m² where it is small.", "Where the asymmetry is near 1, Vzz's sign and axis say little.", "The remaining notes are on the crystal's structure and ground state.", "The crystal's relaxation began in space group R-3c with 34 atoms in the primitive cell, and didn't keep that symmetry.", "The magnetic order is undecided, since the lowest states are too close to rank with confidence.", "The ground state's Fermi level lies about 0.2 eV above a gap of about 3.4 eV, with 2 electrons between them for every 34 atoms."]}, "run_times": {"this_property": ["r²SCAN single point with electric field gradients, 2 runs (34 atoms, spin-polarised): 35 s (120 k-points) and 57 s (200 k-points) on 16 vCPUs (AMD EPYC).", "r²SCAN single point (34 atoms, 200 k-points, spin-polarised): 99 s on 16 vCPUs (AMD EPYC).", "Together these used 51 vCPU-minutes."]}}